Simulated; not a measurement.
{"material": "amorphous Pb₁₄Te₈₆ oxide", "family": "optical oxide films and glasses", "design": {"base": "Te", "second": "Pb", "second_percent": 14, "third": null, "third_percent": 0, "fourth": null, "fourth_percent": 0}, "nominal_atomic_percent": {"O": 65.03, "Pb": 4.9, "Te": 30.07}, "method": "One cell of this glass, which learned potentials quenched from the melt and DFT then relaxed. One cell's values scatter about the glass's. Springs kept the hot anions from pairing. So fast a quench leaves more disorder than a real glass has, and the composition may really crystallise or unmix. VASP then calculated the cells in r²SCAN+rVV10 at one k-point, without spin. A cell counts as relaxed if no force is over 0.15 eV/Å. A learned potential proposes how the ions follow a strain or a field, and directions in which it slides are pinned. That can leave one cell's modulus a fifth too high. The moduli are Voigt's averages, an upper bound. Neighbours are counted within 1.32 times the cation's usual distance to its three nearest anions, and their means are over the cations. The mean bond length averages each kind of bond's median. The formation energy is from the elements' crystals and molecules, whose runs had their own cutoff and k-meshes, with no correction. The electrons' responses are plain r²SCAN's. The spectrum is of independent electrons on a finer mesh, with the empty bands raised by HSE06's shift. Tauc's line is fitted where α is 30,000 to 200,000 per cm, and no gap is given where it ends well below the cells' lowest transitions. The index is at 633 nm, from ε∞ in a finite field, with that spectrum's dispersion.", "check_against_measurements": {"summary": "Against measurements on dense films and bulk glasses of oxides and oxynitrides, this method's mean error, and its root-mean-square error in a change, were: density 1% low and 5% (45 cases); Young's modulus 18% low and 21% (29 cases); index 1% high and 3% (34 cases); dielectric constant κ 3% low and 37% (76 cases); Tauc gap 13% low and 23% (31 cases, and 1 with no value). Over amorphous materials of all sorts, they were 1% high and 2% for 50 bond lengths, and 1% high and 13% for 53 coordination numbers. No formation energy or thermal conductivity was compared.", "properties": {"density": {"bar": "met", "least_change_taken_as_resolved": "12%"}, "Young's modulus": {"bar": "missed, with an error in a change of 21% (23% among films), against a bar of 11% and 64% for predicting no change", "least_change_taken_as_resolved": "26%"}, "refractive index": {"bar": "missed, with an error in a change of 4.1% among films, against a bar of 3.5% and 19% for predicting no change", "least_change_taken_as_resolved": "7%"}, "dielectric constant κ": {"bar": "missed, with an error in a change of 37% (45% among films), against a bar of 15% and 90% for predicting no change", "least_change_taken_as_resolved": "57%"}, "Tauc gap": {"bar": "missed, with an error in a change of 23%, against a bar of 9% and 39% for predicting no change", "least_change_taken_as_resolved": "26%"}, "mean bond length": {"bar": "missed, with an error in a change of 2.7% among films, against a bar of 2% and 22% for predicting no change", "least_change_taken_as_resolved": "4%"}, "mean coordination number": {"bar": "missed, with an error in a change of 13% (15% among films), against a bar of 10% and 69% for predicting no change", "least_change_taken_as_resolved": "17%"}}}, "atoms_in_the_cell": {"O": 65, "Pb": 5, "Te": 30}, "density_g_per_cm3": 5.866, "youngs_modulus_gpa": 35.689, "mean_coordination": 4.371, "mean_bond_length_angstrom": 2.075, "formation_energy_ev_per_atom": -1.116, "static_dielectric_constant": 22.076, "refractive_index": 2.19, "tauc_gap_ev": 3.636, "bulk_modulus_gpa": 28.562, "shear_modulus_gpa": 13.815, "electronic_dielectric_constant": 4.507, "hse06_gap_between_levels_at_gamma_ev": 3.944, "failures": [], "structure_from_the_learned_potential": {"cubic_cell_side_angstrom": 11.705, "positions_angstrom": {"O": [[5.388, 6.873, 5.081], [4.397, 4.699, 9.258], [8.485, 4.007, 7.19], [5.473, 11.09, 11.094], [4.626, 8.262, 7.652], [5.241, 4.279, 0.332], [7.665, 11.263, 4.765], [9.967, 10.291, 8.718], [3.205, 11.257, 4.22], [10.432, 11.131, 3.84], [1.148, 10.282, 9.11], [7.364, 8.3, 0.933], [2.759, 10.275, 6.799], [11.466, 2.15, 11.668], [9.345, 4.16, 2.354], [5.244, 8.325, 10.757], [10.888, 6.409, 2.76], [4.833, 2.101, 10.629], [3.855, 10.189, 9.327], [7.215, 1.107, 10.293], [2.336, 1.174, 9.634], [3.917, 2.507, 8.1], [9.637, 9.36, 6.123], [11.121, 5.872, 9.607], [11.451, 8.058, 8.257], [3.669, 8.342, 3.483], [1.682, 4.04, 8.361], [2.762, 3.567, 3.457], [3.791, 0.725, 1.555], [1.222, 5.405, 5.904], [7.666, 6.807, 3.2], [5.435, 2.872, 2.735], [10.298, 4.437, 11.692], [2.799, 7.697, 5.997], [7.806, 1.309, 7.473], [1.435, 11.283, 0.108], [8.019, 10.271, 2.379], [6.787, 3.489, 9.357], [11.696, 3.12, 6.428], [1.687, 1.038, 6.192], [9.671, 11.603, 1.084], [2.488, 7.952, 10.36], [10.253, 3.263, 9.187], [6.919, 10.543, 8.831], [6.814, 4.524, 4.814], [9.398, 5.513, 4.895], [2.028, 8.105, 1.382], [1.106, 9.04, 3.849], [5.304, 6.711, 1.557], [5.0, 9.653, 1.51], [6.862, 8.948, 6.225], [1.398, 5.761, 0.015], [0.454, 4.071, 2.168], [6.514, 5.756, 7.934], [10.597, 1.845, 2.525], [6.883, 6.11, 10.762], [10.038, 8.746, 1.008], [11.661, 7.599, 5.568], [6.575, 1.282, 1.107], [9.047, 6.67, 7.828], [9.442, 2.229, 5.196], [3.797, 4.975, 6.598], [2.455, 3.169, 0.702], [10.711, 0.457, 6.982], [4.598, 2.534, 5.303]], "Pb": [[9.023, 6.433, 1.099], [1.483, 1.341, 1.814], [6.732, 8.225, 8.856], [9.374, 0.984, 9.116], [10.331, 8.706, 3.762]], "Te": [[8.001, 4.96, 8.883], [3.342, 0.221, 5.963], [10.89, 6.327, 7.701], [9.036, 0.272, 2.961], [5.166, 4.092, 7.579], [1.049, 7.596, 11.508], [5.344, 0.918, 2.492], [4.148, 9.735, 11.376], [1.54, 7.046, 4.744], [11.147, 9.857, 7.381], [2.531, 9.592, 2.717], [0.821, 0.173, 10.177], [5.107, 6.093, 11.37], [2.193, 4.644, 1.791], [1.981, 3.761, 6.512], [4.621, 3.953, 4.099], [7.575, 6.237, 5.045], [9.882, 2.693, 0.961], [10.688, 4.743, 3.63], [3.18, 3.103, 9.791], [5.782, 0.213, 9.374], [11.566, 4.017, 10.267], [6.494, 2.802, 11.331], [6.118, 8.265, 2.374], [4.695, 8.479, 5.695], [2.722, 9.037, 8.352], [11.323, 1.485, 5.537], [8.665, 9.939, 0.564], [7.787, 2.582, 6.093], [7.985, 10.476, 6.421]]}}, "structure_relaxed_by_dft": {"cubic_cell_side_angstrom": 11.867, "positions_angstrom": {"O": [[5.458, 6.984, 5.188], [4.422, 4.735, 9.334], [8.544, 4.093, 7.306], [5.557, 11.208, 11.248], [4.633, 8.383, 7.698], [5.304, 4.344, 0.237], [7.892, 11.391, 4.852], [10.163, 10.471, 8.888], [3.182, 11.294, 4.312], [10.615, 11.257, 3.843], [1.234, 10.44, 9.238], [7.465, 8.424, 0.974], [2.826, 10.439, 6.931], [11.559, 2.269, 11.853], [9.552, 4.214, 2.434], [5.343, 8.436, 10.891], [10.991, 6.52, 2.845], [4.916, 2.134, 10.742], [3.972, 10.266, 9.438], [7.289, 1.127, 10.425], [2.49, 1.14, 9.647], [4.044, 2.542, 8.18], [9.777, 9.512, 6.282], [11.204, 5.933, 9.723], [11.509, 8.181, 8.404], [3.712, 8.409, 3.538], [1.769, 3.964, 8.466], [2.804, 3.677, 3.487], [3.824, 0.768, 1.635], [1.25, 5.512, 6.148], [7.764, 6.906, 3.253], [5.425, 2.989, 2.716], [10.419, 4.541, 0.027], [2.813, 7.826, 6.046], [7.932, 1.379, 7.578], [1.515, 11.558, 0.005], [8.142, 10.424, 2.419], [6.83, 3.553, 9.46], [0.046, 3.145, 6.555], [1.714, 1.019, 6.213], [9.828, 11.705, 1.124], [2.558, 8.055, 10.483], [10.3, 3.31, 9.412], [7.04, 10.699, 8.988], [6.896, 4.621, 4.839], [9.486, 5.545, 4.933], [2.143, 8.202, 1.353], [1.124, 9.019, 3.843], [5.441, 6.755, 1.518], [5.032, 9.67, 1.483], [6.961, 9.163, 6.365], [1.413, 5.882, 11.854], [0.454, 4.195, 2.244], [6.558, 5.823, 8.073], [10.734, 1.854, 2.544], [6.986, 6.17, 10.873], [10.135, 8.843, 1.142], [11.838, 7.707, 5.684], [6.571, 1.375, 1.084], [9.118, 6.791, 8.011], [9.629, 2.292, 5.379], [3.845, 5.008, 6.688], [2.406, 3.203, 0.723], [10.934, 0.493, 7.121], [4.65, 2.607, 5.292]], "Pb": [[9.159, 6.552, 1.176], [1.49, 1.321, 1.769], [6.766, 8.355, 8.879], [9.494, 1.004, 9.232], [10.494, 8.831, 3.872]], "Te": [[8.027, 5.022, 9.011], [3.352, 0.18, 6.005], [10.943, 6.444, 7.864], [9.227, 0.244, 2.981], [5.222, 4.159, 7.67], [1.137, 7.71, 11.649], [5.394, 1.045, 2.508], [4.245, 9.831, 11.497], [1.523, 7.093, 4.873], [11.277, 9.971, 7.53], [2.559, 9.626, 2.754], [0.949, 0.209, 10.197], [5.218, 6.164, 11.489], [2.206, 4.676, 1.812], [2.003, 3.824, 6.599], [4.667, 4.039, 4.131], [7.685, 6.3, 5.071], [10.019, 2.773, 1.032], [10.847, 4.854, 3.702], [3.252, 3.109, 9.839], [5.886, 0.177, 9.54], [11.624, 4.084, 10.456], [6.552, 2.842, 11.433], [6.173, 8.33, 2.352], [4.687, 8.561, 5.724], [2.806, 9.179, 8.45], [11.499, 1.52, 5.67], [8.795, 10.05, 0.641], [7.944, 2.641, 6.203], [8.117, 10.64, 6.524]]}}, "run_times": ["melt and quench on the learned potential PET-MAD-S 1.6 (with VASP's single points, to correct its pressure), 6 runs (100 atoms): 4,079 to 9,696 s each on 4 vCPUs (AMD EPYC, Intel Xeon).", "r²SCAN+rVV10 relaxation in VASP, 6 runs (100 atoms): 768 to 2,795 s each on 16 vCPUs (AMD EPYC).", "r²SCAN response to a field in VASP, 4 runs (100 atoms): 1,181 to 2,513 s each on 16 vCPUs (AMD EPYC, Intel Xeon).", "r²SCAN response to a field in VASP (again, by damped steps, as the Born charges had missed their sum rule), 2 runs (100 atoms): 1,858 to 5,515 s each on 16 vCPUs (AMD EPYC, Intel Xeon).", "r²SCAN+rVV10 force constants in VASP, 4 runs (100 atoms): 563 to 1,063 s each on 16 vCPUs (AMD EPYC).", "r²SCAN+rVV10 elastic constants in VASP, 6 runs (100 atoms): 1,126 to 2,428 s each on 16 vCPUs (AMD EPYC, Intel Xeon).", "HSE06 levels in VASP, 4 runs (100 atoms): 247 to 345 s each on 16 vCPUs (AMD EPYC).", "r²SCAN optical spectrum in VASP, 4 runs (100 atoms): 660 to 896 s each on 16 vCPUs (AMD EPYC)."]}